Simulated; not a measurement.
{"formula": "NbTeSe", "space_group": "R3m", "property": "plasma frequency and Fermi velocity", "method": {"name": "r²SCAN+rVV10", "program": "The DFT code and BoltzTraP2 26.3.1", "known_error": "In our tests on 28 metals, its plasma frequencies missed the measured ones by 13% in the median and were mostly too high, most of all in the magnets Fe and FeSn, at 1.7 and 2.6 times the measured."}, "notes": ["BoltzTraP2 interpolated the bands from 826 irreducible k-points. The sums over the Fermi surface are at 300 K, without spin–orbit coupling. The plasma frequency is Drude's, unscreened. All electrons are taken to have one mean free path λ, which isn't calculated. Correlations that make electrons heavier are left out.", "These are the figures of the magnetic order that is given, and can change much with that order.", "The remaining notes are on the crystal's structure and ground state.", "r²SCAN+rVV10 can give a metal moments that are too large, or that the real one lacks, and can choose the wrong order."], "caution": "The crystal's structure or ground state is in some doubt; see the notes after the results.", "structure": {"cell": {"a": 3.586, "c": 20.068}, "sites": [["Nb", "3a", 0, 0, 0], ["Te", "3a", 0, 0, 0.4283], ["Se", "3a", 0, 0, 0.2548]], "relaxed_in": "r²SCAN+rVV10", "starting_structure": "a calculated one, made by putting other elements into a structure from the Materials Project or the Crystallography Open Database and relaxing it with the learned potential PET-OMat"}, "values": {"plasma_frequency_eV": 1.6, "rms_fermi_velocity_1e5_m_per_s": 2.4, "resistivity_times_mean_free_path_1e-16_ohm_m2": 51.1, "lowest_plasma_frequency_eV": 0.37, "highest_plasma_frequency_eV": 1.94, "resistivity_times_mean_free_path_along_best_axis_1e-16_ohm_m2": 35.0, "resistivity_times_mean_free_path_along_worst_axis_1e-16_ohm_m2": 653, "spin_polarisation_of_current_percent": -3}, "ground_state": {"method": "r²SCAN+rVV10", "program": "dft", "energy_above_hull_meV_per_atom": 16, "magnetic_order": "ferromagnetic", "kind_of_order_is_decided_in_this_method": false}, "notes_on_the_results": {"notes": ["The plasma frequency is 1.94 eV in the ab plane and 0.37 along c, with a root mean square of 1.60.", "The resistivity times λ is 35.0 × 10⁻¹⁶ Ω m² in the ab plane and 653 along c, with a harmonic mean of 51.1.", "The mean plasma frequency is 1.11 eV for the majority spin and 1.15 eV for the minority spin, which add in squares. In these sums the two spins have 0.07 and 0.36 states per eV and atom, with root-mean-square velocities of 4.22 and 1.87 × 10⁵ m/s. With one relaxation time, the current's spin polarisation is 3%, in favour of the minority spin.", "The remaining notes are on the crystal's structure and ground state.", "The magnetic order is undecided, since the lowest states are too close to rank with confidence."]}, "run_times": {"this_property": ["r²SCAN+rVV10 single point with band energies, 5 runs (3 atoms, 3,200 k-points, spin-polarised): from 15 s (bands at 132 k-points) to 21 s (bands at 320 k-points) on 16 vCPUs (AMD EPYC), summing to 94 s.", "BoltzTraP2, band interpolation and Boltzmann transport, 3 runs (3 atoms, 3 bands): from 2 s (132 irreducible k-points) to 5 s (826 irreducible k-points) on 4 vCPUs (AMD EPYC), summing to 10 s.", "Together these used 26 vCPU-minutes."]}}